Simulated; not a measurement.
{"formula": "C18H15Cl2NO3", "space_group": "P-1", "property": "spin–orbit splittings at the band edges", "method": {"name": "r²SCAN with spin–orbit coupling", "program": "dft", "known_error": "In our tests on 11 semiconductors with no atom heavier than tellurium, r²SCAN's split-off energies were typically 5% under the measured ones (in Carrier and Wei, arXiv:cond-mat/0403409), while its gaps are usually too narrow, and its spin splittings have had only one test against measurement (Sakano et al., arXiv:1205.3005)."}, "notes": ["The bands, and so the gap, were made self-consistent with spin–orbit coupling, with no atom moved.", "The crystal has an inversion, which with time reversal keeps every level twofold, so no band's spins are split.", "Coordinates of k are in the reciprocal axes of the conventional cell.", "The remaining notes are on the crystal's structure and ground state.", "In a crystal of molecules, the gap in r²SCAN+rVV10 was typically 35 to 45% narrower than by G₀W₀ in our tests."], "structure": {"cell": {"a": 6.816, "b": 9.621, "c": 13.564, "alpha": 91.12, "beta": 104.22, "gamma": 108.23}, "sites": [["C", "2i", 0.003, 0.1115, 0.1779], ["C", "2i", 0.0075, 0.3302, 0.4053], ["C", "2i", 0.0262, 0.1362, 0.7906], ["C", "2i", 0.0235, 0.9782, 0.1496], ["C", "2i", 0.065, 0.866, 0.7357], ["C", "2i", 0.0925, 0.1189, 0.7037], ["C", "2i", 0.0957, 0.7231, 0.7069], ["C", "2i", 0.1074, 0.9838, 0.6767], ["C", "2i", 0.1226, 0.7095, 0.5241], ["C", "2i", 0.2165, 0.4094, 0.4375], ["C", "2i", 0.3346, 0.7872, 0.553], ["C", "2i", 0.3414, 0.739, 0.7337], ["C", "2i", 0.3595, 0.5935, 0.7184], ["C", "2i", 0.386, 0.6203, 0.0737], ["C", "2i", 0.4387, 0.8024, 0.8463], ["C", "2i", 0.4492, 0.8206, 0.4743], ["C", "2i", 0.4552, 0.837, 0.6625], ["C", "2i", 0.4592, 0.751, 0.017], ["H", "2i", 0.0221, 0.6396, 0.752], ["H", "2i", 0.0453, 0.6723, 0.4436], ["H", "2i", 0.0816, 0.9652, 0.084], ["H", "2i", 0.135, 0.2093, 0.6585], ["H", "2i", 0.1535, 0.9717, 0.607], ["H", "2i", 0.213, 0.5667, 0.0457], ["H", "2i", 0.2929, 0.4418, 0.5182], ["H", "2i", 0.3138, 0.4412, 0.384], ["H", "2i", 0.3494, 0.7791, 0.3949], ["H", "2i", 0.3672, 0.1972, 0.9611], ["H", "2i", 0.3869, 0.8348, 0.0268], ["H", "2i", 0.3814, 0.1656, 0.3253], ["H", "2i", 0.4236, 0.657, 0.1548], ["H", "2i", 0.4663, 0.5402, 0.0668], ["H", "2i", 0.4709, 0.9511, 0.6835], ["O", "2i", 0.36, 0.1113, 0.5083], ["O", "2i", 0.3944, 0.6989, 0.9081], ["O", "2i", 0.469, 0.0682, 0.1275], ["N", "2i", 0.3773, 0.481, 0.7001], ["Cl", "2i", -0.0002, 0.6973, 0.1743], ["Cl", "2i", 0.0768, 0.2534, 0.1024]], "relaxed_in": "r²SCAN+rVV10", "starting_structure": "a measured one from the Crystallography Open Database"}, "values": {"r²SCAN_gap_without_the_coupling_eV": 2.52, "r²SCAN_gap_with_the_coupling_eV": 2.52, "valence_top_at": "Γ", "conduction_bottom_at": "zone-boundary point k = (0.5, 0, −0.5)", "valence_spin_splitting_meV": 0, "valence_spin_splitting_coefficient_α_eV_Å": 0, "conduction_spin_splitting_meV": 0, "conduction_spin_splitting_coefficient_α_eV_Å": 0}, "ground_state": {"method": "r²SCAN+rVV10", "program": "dft", "energy_above_hull_meV_per_atom": 297, "magnetic_order": "none"}, "notes_on_the_results": {"notes": ["Without the coupling, neither edge is a threefold level that lies clear of the other bands, so no split-off energy is given."]}, "run_times": {"this_property": ["r²SCAN single point, 2 runs (78 atoms): 8 s (16 k-points) and 31 s (48 k-points) on 16 vCPUs.", "r²SCAN single point with band energies, 3 runs (78 atoms, 16 k-points): from 18 s (bands at 63 k-points) to 52 s (bands at 74 k-points) on 16 vCPUs (AMD EPYC), summing to 94 s.", "r²SCAN+SOC single point with band energies (78 atoms, 16 k-points, with a search for the band edges over many further k-points): 1.7 min on 16 vCPUs (Intel Xeon).", "Together these used 63 vCPU-minutes."]}}